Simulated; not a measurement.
{"formula": "Zn5Te4Se", "space_group": "P3m1", "property": "surface energy and band edges", "of": {"face": "(0 1 -1 1)", "terminations": ["Zn, with Te at 0.43 Å, Zn at 0.70 Å and Te at 1.13 Å beneath it as cut", "Zn, with Te at 0.28 Å, Zn at 0.74 Å and Te at 1.02 Å beneath it as cut"]}, "method": {"name": "r²SCAN+rVV10 on a slab", "program": "dft"}, "notes": ["The cut isn't flat, but goes round some atoms.", "The cut breaks 6.1 Zn–Te (2.61 to 2.64 Å) and 1.4 Zn–Se (2.54 Å) bonds per nm², for the two new faces together.", "The slab's two sides differ, so its energy and stress are their means, and any pair of numbers is in the order of the terminations.", "The slab is bare and stoichiometric. A learned potential (PET-OMat) chose its cut and starting positions, from which r²SCAN+rVV10 relaxed it, with its middle held.", "The values leave out spin–orbit coupling.", "The remaining notes are on the crystal's structure and ground state.", "Without spin–orbit coupling, a narrow gap in r²SCAN+rVV10 of a compound of Sb, Te, Hg or Tl can be too wide as well as too narrow.", "With spin–orbit coupling a gap in r²SCAN+rVV10 is usually too narrow, so it needn't be nearer the real one than the gap without."], "caution": "Some of these results are doubtful; see the notes after them.", "structure": {"cell": {"a": 4.231, "c": 34.802}, "sites": [["Zn", "1a", 0, 0, 0], ["Zn", "1a", 0, 0, 0.193], ["Zn", "1a", 0, 0, 0.3863], ["Zn", "1a", 0, 0, 0.5911], ["Zn", "1a", 0, 0, 0.7955], ["Zn", "1b", "1/3", "2/3", 0.1024], ["Zn", "1b", "1/3", "2/3", 0.2957], ["Zn", "1b", "1/3", "2/3", 0.4888], ["Zn", "1b", "1/3", "2/3", 0.6933], ["Zn", "1b", "1/3", "2/3", 0.8978], ["Te", "1a", 0, 0, 0.0756], ["Te", "1a", 0, 0, 0.2689], ["Te", "1a", 0, 0, 0.4622], ["Te", "1a", 0, 0, 0.6666], ["Te", "1a", 0, 0, 0.8711], ["Te", "1b", "1/3", "2/3", 0.5644], ["Te", "1b", "1/3", "2/3", 0.7689], ["Te", "1b", "1/3", "2/3", 0.9733], ["Se", "1b", "1/3", "2/3", 0.1728], ["Se", "1b", "1/3", "2/3", 0.3661]], "relaxed_in": "r²SCAN+rVV10", "starting_structure": "a calculated one from the Alexandria database", "slab": {"atoms": 60, "thickness_A": 10.9, "surface_cell": {"a": 4.23, "b": 35.06, "gamma": 93.5}}}, "values": {"mean_surface_energy_J_per_m2": null, "ionisation_energy_eV": null, "electron_affinity_eV": null}, "ground_state": {"method": "r²SCAN+rVV10", "program": "dft", "energy_above_hull_meV_per_atom": 23, "magnetic_order": "none"}, "notes_on_the_results": {"notes": ["More than 3.5 Å below the face, neighbouring atoms move 0.5 Å against each other as the slab relaxes, so it may no longer be a piece of this crystal. So its figures are unreliable, and none is given as a value.", "The remaining notes are on the crystal's structure and ground state.", "The ground state's band edges weren't searched for again with spin–orbit coupling, so its gap with that may be too wide."], "on_the_method": {"known_error": "None applies, since it gives no value."}}, "run_times": {"this_property": ["The learned potential PET-OMat, first guess at the structure, which DFT may not use (20 atoms): 7 s on 4 vCPUs (Intel Xeon).", "The learned potential PET-OMat, screening and relaxations of candidate slabs, 4 runs (at most 128 atoms): from 45 s (1 face) to 6.3 min (15 faces) on 16 vCPUs (AMD EPYC), summing to 13 min.", "r²SCAN+rVV10 relaxation in a fixed cell, 6 runs (cell with vacuum): from 66 s (60 atoms, 4 k-points, 4 steps) to 4.2 min (60 atoms, 18 k-points, 4 steps) on 16 vCPUs (AMD EPYC), summing to 15 min.", "r²SCAN+rVV10 single point, 14 runs: from 46 s (60 atoms, 3 k-points, cell with vacuum) to 9.4 min (100 atoms, 26 k-points, cell with vacuum) on 16 vCPUs (AMD EPYC), summing to 41 min.", "r²SCAN+rVV10 single point, 4 runs (20 atoms): from 30 s (36 k-points) to 52 s (35 k-points) on 4 vCPUs (AMD EPYC), summing to 2.8 min.", "r²SCAN+rVV10 single point with band energies, 2 runs (cell with vacuum): 6.5 min (100 atoms, 5 k-points, bands at 15 k-points) and 15 min (160 atoms, 3 k-points, bands at 11 k-points) on 16 vCPUs (AMD EPYC).", "r²SCAN+rVV10 single point with band energies, 2 runs (20 atoms, bands at 1 k-point): 14 s (25 k-points) and 21 s (49 k-points) on 4 vCPUs (AMD EPYC).", "HSE06 single point, 3 runs: from 83 s (20 atoms, 49 k-points) to 6.7 min (100 atoms, 2 k-points, cell with vacuum) on 16 vCPUs (AMD EPYC), summing to 11 min.", "Together these used 27 vCPU-hours.", "These runs were for 4 cuts of its faces together."]}}